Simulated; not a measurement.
{"formula": "CoAuF6", "space_group": "P-1", "property": "lattice thermal conductivity", "of": {"temperature_K": 300}, "method": {"name": "the phonons' Boltzmann equation with three-phonon, four-phonon and isotope scattering but none by spins, and wave-like tunnelling between branches, on forces from r²SCAN+U+rVV10", "program": "The DFT code, phono3py 4.13 and FourPhonon 1.3, with our own scripts for the force constants", "known_error": "In our test of r²SCAN+rVV10 near 300 K on 14 crystals of layers or chains, and none of molecules, it was typically a factor of 1.4 from the measured value, and mostly too high. None of those was a metal or a magnet, or held hydrogen."}, "notes": ["The crystal is taken as perfectly ordered, and any mixing of its elements on one kind of site, as in a solid solution, would usually lower the conductivity, and greatly if their masses differ widely.", "The conductivity is a mean over directions, for the perfect lattice as it is at 0 K, whether or not that survives to this temperature.", "The force constants were fitted to the forces in 86 randomly displaced supercells, with Born charges found by perturbation theory with PBEsol+U, on the crystal as relaxed in that, with a U of 3.32 eV on Co.", "Across weak bonds the value is the least sure: in three layered crystals, other random supercells moved it by 11 to 24%, and the ratio of the best direction to the worst by up to 37%.", "The forces are those of the antiferromagnetic state that was calculated, at 0 K. Heat that the spins carry is left out, and so is their scattering of phonons. That scattering would lower the lattice's part, above all where the spins are disordered. In our test at 300 K, MnF₂, MnO and MnTe, and NiO and Fe₂O₃ with a U, came out at 0.7 to 1.4 times their measured conductivities, but Cr₂O₃ at 3.4 times.", "The strongest bonds set the cubic forces' share, which says little of a loosely held atom.", "The carriers' medians are weighted by the heat that each mode carries, and that of the free path needn't be the product of the other two. These medians follow whichever modes still carry the heat, so more scattering can raise them.", "The carriers' speed along a direction is only its part that way, and the figures that name no direction are of the mean.", "Branches are counted from the lowest at each wavevector.", "The phonons' mesh has 1,331 wavevectors, and a listed mode's share of the heat is that of all its equivalent wavevectors together. The modes nearest Γ also stand for the longer waves that the mesh misses, so their shares, and those of the lowest frequencies, depend on the mesh. The four-phonon rates are sampled at random, so the lifetime and share of a mode that is scattered mostly that way can be far off.", "Tunnelling between branches is in the conductivity, and is left out of the shares of the heat and of the medians.", "An element's sites are numbered in the order in which the structure lists them.", "The heat capacity and the diffusivity too are the vibrations' alone.", "Wavevectors q are in the reciprocal axes of the conventional cell.", "The values leave out spin–orbit coupling.", "The remaining notes are on the crystal's structure and ground state.", "In our tests on five chlorides and bromides, the gap in r²SCAN with a U was up to 1.5 eV too narrow. We have tested no fluoride, whose gap may be several eV too narrow.", "r²SCAN+U+rVV10 can choose the wrong magnetic order, or give one to a crystal that really has none."], "caution": "Some of these results are doubtful; see the notes after them.", "structure": {"cell": {"a": 4.855, "b": 5.247, "c": 5.343, "alpha": 111.47, "beta": 91.17, "gamma": 121.39}, "sites": [["Co", "1a", 0, 0, 0], ["Au", "1f", 0.5, 0, 0.5], ["F", "2i", 0.081, 0.8152, 0.2465], ["F", "2i", 0.2455, 0.8499, 0.7507], ["F", "2i", 0.3731, 0.3923, 0.2036]], "relaxed_in": "r²SCAN+U+rVV10 (U = 2.3 eV on Co)", "starting_structure": "a calculated one from the Alexandria database"}, "values": {"conductivity_W_per_m_K": 3.1, "conductivity_by_axis_W_per_m_K": {"a": 3.7, "b": 2.2, "c": 4.2}, "principal_conductivities_W_per_m_K": [1.4, 3.7, 4.2], "isotopically_pure_conductivity_W_per_m_K": 3.1, "conductivity_in_100_nm_grains_W_per_m_K": 2.5, "conductivity_by_axis_within_one_100_nm_grain_W_per_m_K": {"a": 3.0, "b": 1.8, "c": 3.5}, "frequency_below_which_heat_is_carried_in_100_nm_grains_cm-1": {"50%": 50, "90%": 199}, "percent_of_heat_by_the_lowest_three_branches_in_100_nm_grains": 76, "lattice_thermal_diffusivity_mm2_per_s": 1.2, "isochoric_heat_capacity_MJ_per_m3_K": 2.63, "heat_carriers": {"median_free_path_nm": 12, "median_speed_km_per_s": 2.3, "median_lifetime_ps": 5.0, "percent_of_heat_capacity_that_carries_half_the_heat": 1.7}, "heat_carriers_along_the_best_direction": {"median_speed_km_per_s": 1.9, "median_lifetime_ps": 3.9, "percent_of_heat_capacity_that_carries_half_the_heat": 1.6}, "heat_carriers_along_the_worst_direction": {"median_speed_km_per_s": 1.8, "median_lifetime_ps": 7.6, "percent_of_heat_capacity_that_carries_half_the_heat": 0.31}, "frequency_below_which_heat_is_carried_cm-1": {"50%": 43, "90%": 160}, "percent_of_heat_by_frequency_cm-1": {"0 to 50": 58, "50 to 100": 26, "100 to 150": 5, "150 to 200": 3, "200 to 250": 2, "250 to 300": 2, "over 300": 4}, "percent_of_heat_by_branch": {"1": 28, "2": 29, "3": 24, "4": 3, "5": 2, "6": 2, "7 to 24": 12}, "modes_that_carry_the_most_heat": [{"branch": 3, "at": "q = (1/11, −1/11, 0)", "equivalent_wavevectors": 2, "frequency_cm-1": 22, "speed_km_per_s": 3.6, "lifetime_ps": 35, "percent_of_heat": 1.8}, {"branch": 3, "at": "q = (0, 1/11, −1/11)", "equivalent_wavevectors": 2, "frequency_cm-1": 22, "speed_km_per_s": 3.9, "lifetime_ps": 29, "percent_of_heat": 1.8}, {"branch": 3, "at": "q = (0, 0, 1/11)", "equivalent_wavevectors": 2, "frequency_cm-1": 22, "speed_km_per_s": 3.9, "lifetime_ps": 27, "percent_of_heat": 1.5}, {"branch": 3, "at": "q = (1/11, 0, 0)", "equivalent_wavevectors": 2, "frequency_cm-1": 25, "speed_km_per_s": 3.6, "lifetime_ps": 25, "percent_of_heat": 1.3}, {"branch": 2, "at": "q = (0, 1/11, −1/11)", "equivalent_wavevectors": 2, "frequency_cm-1": 16, "speed_km_per_s": 3.2, "lifetime_ps": 31, "percent_of_heat": 1.3}, {"branch": 1, "at": "q = (0, 1/11, 0)", "equivalent_wavevectors": 2, "frequency_cm-1": 8, "speed_km_per_s": 2.5, "lifetime_ps": 52, "percent_of_heat": 1.2}, {"branch": 1, "at": "q = (1/11, −1/11, 0)", "equivalent_wavevectors": 2, "frequency_cm-1": 14, "speed_km_per_s": 3.1, "lifetime_ps": 28, "percent_of_heat": 1.1}, {"branch": 2, "at": "q = (0, 0, 1/11)", "equivalent_wavevectors": 2, "frequency_cm-1": 15, "speed_km_per_s": 3.1, "lifetime_ps": 32, "percent_of_heat": 1.1}], "heat_capacity_weighted_anharmonic_linewidth_percent_of_frequency": 4.2, "cubic_forces_at_classical_thermal_displacements_percent_of_harmonic": 18, "four_phonon_percent_of_heat_carrying_phonons_scattering": 20, "tunnelling_percent_of_conductivity": 9}, "ground_state": {"method": "r²SCAN+U+rVV10", "program": "dft", "energy_above_hull_meV_per_atom": 14, "magnetic_order": "antiferromagnetic"}, "notes_on_the_results": {"notes": ["The direction of the lowest principal value lies 3° from the normal to a and c.", "The conductivity would be 27% higher without four-phonon scattering, and 2% lower in the relaxation-time approximation.", "Our own correction for the longest sound waves, which phono3py's mesh samples poorly, gives 9% of the conductivity.", "The grains' walls are taken to scatter every phonon. The conductivity in grains includes 0.28 W/(m K) of tunnelling, which was calculated again with the walls' scattering added to the modes' widths. The values by axis within one grain include tunnelling.", "Tunnelling isn't calculated again for the mean values without four-phonon scattering and with one isotope of each element, but is held at 0.28 W/(m K).", "By the fitted force constants, the lowest optical mode at Γ is 94 cm⁻¹, with 100% of its kinetic energy on F (44% on F1 and 35% on F2); and the lowest mode of the waves that double the cell, at q = (0, 1/2, 0), is 26 cm⁻¹, with 57% of its kinetic energy on Au, 27% on F (11% on F2 and 10% on F1) and 16% on Co. Under 40 cm⁻¹ the fit can be off by tens of cm⁻¹, and can hide a weak instability. A mode can be low because its atoms are heavy, so these shares needn't show which atom is held most loosely.", "At 300 K its phonons are strongly damped. Heat then also shifts their frequencies, which is left out, and can change the value by a third or more.", "A separate calculation of its harmonic spectrum, by frozen waves, found no imaginary mode at its own wavevectors."]}, "run_times": {"this_property": ["Drawing of randomly displaced supercells: 2 s on 4 vCPUs (AMD EPYC).", "r²SCAN+U+rVV10 single point, 90 runs (spin-polarised): from 21 s (48 atoms, 12 k-points) to 66 s (80 atoms, 12 k-points) on 16 vCPUs (AMD EPYC), summing to 58 min.", "PBEsol+U single point, 4 runs (16 atoms, spin-polarised): from 7 s (24 k-points, light settings) to 21 s (60 k-points) on 4 vCPUs (AMD EPYC), summing to 51 s.", "PBEsol+U search for the lowest filling of the orbitals, 2 runs (16 atoms, spin-polarised, light settings): 6 s (12 k-points) and 8 s (18 k-points) on 4 vCPUs (AMD EPYC).", "PBEsol+U relaxation, 3 runs (16 atoms, spin-polarised): from 10 s (50 k-points, 2 steps) to 23 s (60 k-points, 11 steps) on 16 vCPUs (AMD EPYC), summing to 49 s.", "PBEsol+U single point with band energies, 2 runs (16 atoms, 168 k-points, spin-polarised): 11 s (bands at 52 k-points) and 24 s (bands at 145 k-points) on 16 vCPUs (AMD EPYC).", "PBEsol+U DFPT permittivity and Born charges with their ground state (16 atoms, 108 k-points, further k-points of its own for the field's response, spin-polarised): 61 s on 16 vCPUs (AMD EPYC).", "phono3py and FourPhonon, phonon Boltzmann transport with three-phonon scattering and randomly sampled four-phonon processes, after a fit of force constants to given forces (8 atoms, 1,331 three-phonon q-points): 9.2 min on 16 vCPUs (AMD EPYC).", "Together these used 19 vCPU-hours."]}}